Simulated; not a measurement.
{"formula": "MgWO4", "space_group": "P2/c", "property": "a first look at the mean thermal expansion and, from orthorhombic up, each axis's", "method": {"name": "quasi-harmonic phonons in a learned potential, starting from the crystal as relaxed in r²SCAN", "program": "the learned potential PET-MAD", "settings": {"potential": "PET-MAD"}, "run_in": "PET-MAD", "in_general": "The potential, not DFT, relaxes the crystal, whose phonons are calculated with it pulled and pushed. Grüneisen's relation gives the expansion, at the volume of 0 K. A potential's phonons can change erratically with strain. Which axis expands most is often wrong. The potential gives the forces and stresses. Our own scripts relax the crystal and take its compliance and force constants by finite differences, phonopy interpolates those, and the scripts sum over the modes."}, "structure": {"cell": {"a": 4.685, "b": 5.687, "c": 4.923, "beta": 90.5}, "sites": [["Mg", "2e", 0, 0.1712, 0.25], ["W", "2f", 0.5, 0.6827, 0.25], ["O", "4g", 0.243, 0.1229, 0.5995], ["O", "4g", 0.284, 0.3925, 0.0634]], "relaxed_in": "r²SCAN", "starting_structure": "a measured one from the Crystallography Open Database"}, "values": {"mean_linear_thermal_expansion_at_300_K_by_a_learned_potential_in_10⁻⁶/K": null, "mean_linear_thermal_expansion_from_300_to_1000_K_by_a_learned_potential_in_10⁻⁶/K": null, "mean_Grüneisen_parameter_at_300_K_by_a_learned_potential": null, "thermal_pressure_coefficient_at_300_K_by_a_learned_potential_in_MPa/K": null, "Reuss_bulk_modulus_at_300_K_by_a_learned_potential_in_GPa": null, "heat_capacity_at_constant_pressure_at_300_K_by_a_learned_potential_in_J/(K·mol_of_atoms)": null, "thermal_expansion_along_a_at_300_K_by_a_learned_potential_in_10⁻⁶/K": null, "thermal_expansion_along_b_at_300_K_by_a_learned_potential_in_10⁻⁶/K": null, "thermal_expansion_along_c_at_300_K_by_a_learned_potential_in_10⁻⁶/K": null}, "notes_on_the_results": {"notes": ["Thermal expansion, quasi-harmonic to first order, in the learned potential PET-MAD, which learned r²SCAN. The potential itself relaxed the crystal, to 10.90 Å³ per atom, and every value here is for that structure, which DFT didn't relax. The expansion isn't settled, since some modes change so steeply with strain that the approximation fails by 300 K, as it does near a soft mode or in a very anharmonic crystal. Taken at face value it gives a mean linear coefficient of 8.7 × 10⁻⁶/K. The numbers that follow may be far off, and aren't counted as results. The phonons are on a dense mesh, with the crystal pulled and pushed a little. This tool gives the axes only where the symmetry is clearly orthorhombic or higher. It leaves out electrons, spins, defects, melting and other changes of phase, and any anharmonicity beyond the modes' shift with strain.", "At 300 K the mean linear coefficient is 8.7 × 10⁻⁶/K. The mean coefficient is 3.6 at 100 K, 7.0 at 200 K, 9.7 at 400 K, 10.2 at 500 K, 10.7 at 700 K, 11.0 at 1000 K and 11.2 at 1300 K, and averages 10.4 from 300 to 1000 K. The modes and the stiffness are kept as at 0 K, so a real crystal's coefficient usually rises further when hot.", "At 300 K the coefficient is the mean Grüneisen parameter, 1.29, times the heat capacity, 2.78 J/(K cm³), over three times the bulk modulus, 136.9 GPa by Reuss's bound, all at the volume that zero-point motion gives at 0 K. The first two multiply to the thermal pressure coefficient, by which the pressure rises at fixed volume: 3.59 MPa/K.", "The lowest third of the modes, at 174 cm⁻¹ on average and with 42% of their kinetic energy on W, have a Grüneisen parameter of 1.28, and add 3.7 × 10⁻⁶/K to the mean coefficient. For the middle third (344 cm⁻¹, 68% on O) those are 1.44 and 3.5, and for the highest (657 cm⁻¹, 94% on O) 1.07 and 1.6.", "Zero-point motion changes the static crystal's volume by +0.85%, and warming to 300 K by a further +0.45%. That takes the bulk modulus from the static crystal's 142.3 GPa to 134.0. The heat capacity at 300 K is 18.4 J/(K·mol of atoms) at constant volume, and 18.6 at constant pressure."]}, "run_times": {"this_calculation": ["The learned potential PET-MAD, relaxation (12 atoms): 12 s on 4 vCPUs (AMD EPYC).", "The learned potential PET-MAD, relaxation, and quasi-harmonic phonons in supercells (12-atom unit cell): 2.2 min on 4 vCPUs (AMD EPYC).", "Together these used 9.8 vCPU-minutes."]}}